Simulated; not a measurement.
{"formula": "Ca2MgO3", "space_group": "P-3m1", "property": "point defect", "of": {"defect": "Ca on Mg's site"}, "method": {"name": "r²SCAN supercell at one k-point, searched from several starting structures in PBEsol, corrected for its size, and set against HSE06's band edges", "program": "VASP 6.6.1, with our DFT code for the band edges and the permittivity, and pydefect 0.10.1 for the correction", "known_error": "This sort of defect wasn't checked systematically, but donors' levels deeper than 0.1 eV were 0.4 eV from measured ones on average, and anion vacancies' 0.6 eV; formation energies were 0.5 eV off for Schottky and Frenkel pairs, nearly all in halides, and a like calculation of neutral oxygen vacancies was 0.8 eV off."}, "notes": ["Charges from +2 to −2 were calculated, in a supercell of 54 atoms whose images lie 9.8 Å apart. There, at one mean-value k-point, away from Γ, VASP relaxed 15 defect structures with PBEsol, and then, with r²SCAN, the best at each charge that the defect held. A relaxation stops, often at its first step in the second functional, once it is predicted to gain under 4 meV more in the first or 8 meV in the second, and that gain is counted. One that runs out of steps may have up to 50 meV left. The size correction (after Kumagai and Oba) uses a static permittivity of 13.2 to 13.9 by axis.", "An electron that might trap itself beside it wasn't sought. Only the nearest neighbours are listed, so longer bonds may be left out. HSE06 often makes so wide a gap too narrow, by a few tenths of an eV or, in the widest, by over 2 eV, so levels may lie further from one edge or both than is given, and one just inside the true gap may be missed. The edges' error also passes into the formation energies of charged states, and of those with a shallow or localised carrier.", "The remaining notes are on the crystal's structure and ground state.", "The gap in r²SCAN is typically 20 to 30% too narrow, by our tests."], "caution": "Some of these results are doubtful; see the notes after them.", "values": {"host_band_gap_eV": 5.73, "stable_charges": [0], "transition_levels": [], "formation_energy_with_fermi_level_at_valence_band_top_eV": {"0": 0.02}, "formation_energy_with_fermi_level_in_mid_gap_eV": 0.02, "growth_for_these_energies": {"favours_the_defect": "most", "chemical_potentials_from_elements_at_0_K_eV": {"Ca": -0.49, "Mg": 0.0}, "in_equilibrium_with": ["the phases into which the crystal would decompose, in its place", "solid CaO from the Materials Project", "solid MgO from the Materials Project"]}}, "structure": {"cell": {"a": 3.257, "c": 7.999}, "sites": [["Ca", "2d", "1/3", "2/3", 0.323], ["Mg", "1a", 0, 0, 0], ["O", "1b", 0, 0, 0.5], ["O", "2d", "1/3", "2/3", 0.8536]], "relaxed_in": "r²SCAN", "starting_structure": "a calculated one from the Open Quantum Materials Database"}, "ground_state": {"method": "r²SCAN", "program": "our DFT code", "energy_above_hull_meV_per_atom": 80, "magnetic_order": "none"}, "notes_on_the_results": {"notes": ["Aligned by the mean electrostatic potential, HSE06's valence-band top lies 0.76 eV below r²SCAN's, and its conduction-band bottom 0.38 eV above r²SCAN's, whose gap is 4.59 eV with the supercell's settings. Unless it is said below, a deep level stays put while those edges move, so its depth changes by that edge's shift.", "At a charge of 0, it has 6 O at 2.33 Å, where Mg had 6 O at 2.22 Å. At a charge of +1 the defect has the localised hole. It is shared by two O, which close from 2.98 to 2.62 Å and hold 50% and 38% of its orbital.", "These energies put the crystal 80 meV per atom above its competing phases of other formulas, so it is taken as level with them, which narrows the chemical potentials' range or fixes them.", "The following capture's numbers are only for information, and aren't settled, since the energy of one of its two charges isn't. At a charge of +1 the defect can capture an electron from the conduction-band bottom, which frees 5.34 eV. The atoms then move, by 1.6 amu^½ Å in mass-weighted distance, and give 1.24 eV to phonons, so the emission peaks at 4.10 eV. Of that relaxation, 0.46 eV is the correction for the cell's size, mostly for the ions' polarisation beyond it. The motion and its forces are only those within the cell. By the forces that set off that motion, the phonons' mean energy is 56 meV, and so the Huang–Rhys factor is 22. That makes the band 0.62 eV wide at half its height in the cold, and 0.70 eV at 300 K. The two states' parabolas cross 3.4 eV up, which is the classical barrier to capture without light. Any error in HSE06's gap passes into these energies.", "A hole traps itself beside it by 0.39 eV, and in the perfect crystal by 0.40 eV, so the defect hardly binds it, and the energy and levels at a charge of +1 aren't counted.", "These numbers aren't settled, and are only for information. With the Fermi level at the valence-band top, the formation energy came out at 1.16 eV at a charge of +2 and −0.38 eV at +1. A localised carrier's energy is from an orbital of the distorted cell without it, and moves with its band edge from r²SCAN to HSE06. Counted from the valence-band top, the runs put the level (+1/0) at 0.39 eV.", "O₂ is taken as no richer than at 1000 K and 1 bar, and all else is at 0 K. No growth is in equilibrium with so unstable a crystal. Its own atoms' chemical potentials are on average 0.08 eV higher than those that are used, and one element's may be many times that, which would shift the formation energies, but not the levels."]}, "run_times": {"this_property": ["Our DFT code, r²SCAN single point (6 atoms, 144 k-points): 2 s on 4 vCPUs (Intel Xeon 6975P-C).", "Our DFT code, HSE06 single point with band energies (6 atoms, 72 k-points, bands at 1 k-point): 7 s on 16 vCPUs (AMD EPYC).", "Our DFT code, r²SCAN single point with band energies (6 atoms, 243 k-points, bands at 4 k-points): 4 s on 4 vCPUs (Intel Xeon 6975P-C).", "Our DFT code, r²SCAN DFPT Γ-point phonons, permittivity and Born charges with their ground state (6 atoms, 144 k-points, further k-points of its own for the field's response): 19 s on 4 vCPUs (AMD EPYC).", "pydefect, finite-size charge corrections, 17 runs: 2 to 3 s each on 4 vCPUs (AMD EPYC), summing to 39 s.", "Its runs, timed or not, include those on the perfect crystal, and any on an element, but not those behind its hull of competing phases."]}}